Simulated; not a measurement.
{"formula": "K2AsOF5", "space_group": "I4mm", "property": "relaxed structure and formation energy", "method": {"name": "r²SCAN", "program": "dft", "known_error": "On oxides and halides in our tests, it missed measured formation enthalpies by 0.07 eV per atom and volumes by 1% on average. Its competing phases and elements may have used any of our builds. Put on one zero, their energies agreed within 0.13 meV per atom in nine of ten, but about one magnetic run in fifty ended in another state."}, "notes": ["A learned potential took the relaxation's first steps, and DFT finished it. No distortion of lower symmetry was looked for, except any that an order of spins or orbitals brings, so the crystal may be unstable against one.", "The hull is built from a list of measured and predicted phases of these elements, in the same method. Most of those were relaxed by a learned potential and then loosely by DFT, which in a few left the potential's cell as it was.", "A label such as F1 counts that element's sites, in the structure's order.", "The formation energy is relative to bcc K, black As (not its usual form), O₂ molecules and F₂ molecules.", "Our list of phases has no other structure of this formula, so none was compared.", "The gap of a halide in r²SCAN is typically 25 to 35% too narrow, by our tests."], "values": {"formation_energy_eV_per_atom": -2.542, "energy_above_hull_meV_per_atom": 4, "cohesive_energy_eV_per_atom": 3.85, "band_gap_eV": 4.29, "gap_is_direct": true, "least_direct_gap_eV": 4.29, "density_g_per_cm3": 3.17, "volume_Å3_per_atom": 15.36, "magnetic_order": "none", "dimensions_of_bonding": 3, "is_polar": true, "nearest_neighbours_Å": {"As–O": 1.66, "As–F": 1.8, "K–O": 2.85}, "neighbours": {"K": "2 O at 2.85 Å and 10 F (2 at 2.85, 4 at 2.87 and 4 at 3.05 Å) [distorted KO₂F₁₀ cuboctahedron]", "As": "1 O at 1.66 Å and 5 F (4 at 1.80 and 1 at 1.83 Å) [AsOF₅ octahedron, angles 83 to 97°]", "O": "1 As at 1.66 Å and 4 K at 2.85 Å", "F1": "1 As at 1.83 Å and 4 K at 2.85 Å", "F2": "1 As at 1.80 Å and 4 K (2 at 2.87 and 2 at 3.05 Å)"}, "shortest_distances_of_other_pairs_Å": {"K–K": 3.98}, "lowest_mixture_of_other_formulas": [{"formula": "KAsOF4", "space_group": "P2_1/c", "share_of_atoms": 0.778, "formation_energy_eV_per_atom": -2.437, "structure_is_from": "the Materials Project"}, {"formula": "KF", "space_group": "Fm-3m", "share_of_atoms": 0.222, "formation_energy_eV_per_atom": -2.929, "structure_is_from": "the Materials Project"}], "energy_above_that_mixture_meV_per_atom": 4}, "structure": {"cell": {"a": 5.636, "c": 8.705}, "sites": [["K", "4b", 0, 0.5, 0], ["As", "2a", 0, 0, 0.2401], ["O", "2a", 0, 0, 0.0497], ["F", "2a", 0, 0, 0.4502], ["F", "8c", 0.224, 0.224, 0.2645]], "relaxed_in": "r²SCAN", "before_relaxation": {"source": "a calculated one from the Alexandria database", "space_group": "I4mm", "cell": {"a": 5.776, "c": 8.909}, "sites": [["K", "4b", 0, 0.5, 0], ["As", "2a", 0, 0, 0.2408], ["O", "2a", 0, 0, 0.0515], ["F", "2a", 0, 0, 0.4502], ["F", "8c", 0.2233, 0.2233, 0.2656]]}}, "notes_on_the_results": {"notes": ["No moments survive from a start with parallel spins.", "The band gap is direct, at Γ."]}, "run_times": {"relaxation_and_ground_state": ["The learned potential PET-MAD, first guess at the structure, which DFT may not use (9 atoms): 17 s on 4 vCPUs (Intel Xeon).", "r²SCAN single point, 2 runs (9 atoms): 15 s (7×7×7 k-mesh) and 22 s (75 k-points, spin-polarised) on 4 vCPUs (Intel Xeon).", "r²SCAN relaxation (9 atoms, 75 k-points, 7 steps): 14 s on 4 vCPUs (Intel Xeon).", "r²SCAN single point with band energies, 2 runs (9 atoms, 75 k-points): 8 s (bands at 9 k-points) and 15 s (bands at 61 k-points) on 4 vCPUs (Intel Xeon).", "Together these used 6.1 vCPU-minutes."]}}